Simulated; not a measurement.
{"title": "On bare monoclinic HfO₂(-111), one Hf atom takes 2 acnac", "sort": "removal by an acid", "process": "A model of a step in thermal atomic layer etching. Materials and reagents are varied systematically, so this pair needn't be a known or workable etch.", "surface": "bare monoclinic HfO₂(-111). The reacting atom is one of the top Hf atoms, chosen for its low coordination. It starts with 6 O as neighbours.", "notation": "Each energy is that of its equation's right side less the left, so it's negative where energy is released. What isn't in square brackets is a gas. acnac is 4-iminopent-2-en-2-olate.", "series": [{"series": "On oxides, a metal atom takes 2 acnac", "what_changes": "the surface", "here": "bare monoclinic HfO₂(-111)"}, {"series": "On bare monoclinic HfO₂(-111), one Hf atom takes 2 of an anionic ligand", "what_changes": "the ligand", "here": "acnac"}, {"series": "On bare monoclinic HfO₂(-111), one Hf atom takes one acnac after another", "what_changes": "their number", "here": 2}], "method": {"slab": "The slab was cut from the bulk crystal, with 3 trilayers, of which the lowest is held. Its back is bare and relaxed. For this record DFT relaxed all but the 36 held atoms of the slab's 108 (Hf₃₆O₇₂), in a periodic cell of 11.87 by 12.09 Å at 114° (1.31 nm²) that is 27.5 Å high.", "dft": "Plane-wave PAW DFT in our DFT code, with a cutoff of 570 eV (around which the plane waves fade out), the Γ point alone, Gaussian smearing of 0.02 eV and a dipole correction. Each gas is one molecule in a box, at the same cutoff. Structures were converged on r²SCAN+rVV10's own forces, to 0.03 eV/Å unless a doubt says otherwise, by our optimiser, in which a learned potential only chooses the next point. Each energy is then a single point with a search for lower electronic states, magnetic ones included. The values in HSE06-D3(BJ), rev-vdW-DF2, RPBE and ωB97M-V are such single points on r²SCAN+rVV10's structures, and not those methods' own minima or saddles. RPBE has no dispersion term, so can put a state that dispersion binds, as it does a large adsorbed molecule, far too high.", "search": "Each changed surface was searched with the potential PET-MAD-S 1.6, learned from r²SCAN without spin, with D3(BJ) added, in 432 to 768 relaxations from random starts, short hot dynamics, ligands placed anew, hops of anions and hops of protons. Only forms in which every ligand is whole and bonded to the reacting atom, and no other metal atom has moved by over 1.6 Å, were counted. Those counts include a deeper search, from new starts and with more moves of anions, for the surface with 1 acnac on its Hf atom and 1 H on its O atoms and the surface with 2 acnac on its Hf atom and 2 H on its O atoms. More starts were then made from these states' forms and their relatives' (with other ligands, or more or fewer, on this slab or a like one), and most were first relaxed and ranked with a second learned potential. Such a start led DFT to the given form of [the surface with 2 acnac on its Hf atom and 2 H on its O atoms]. This record's counts and times leave out that ranking, and the starts that weren't kept. Molecules' shapes and spins were searched with the learned potential OrbMol-v2. DFT relaxed the lowest one or few of each, and its own lowest is given. A lower form may exist."}, "known_errors": ["This sort missed our check against whether acetylacetone etches oxide powders continuously, a little or not at all, which tests only an order. Over 9 cases, the energy of an atom's whole removal from one flat face in r²SCAN+rVV10 put 7 of 20 like pairs (35%) in the measured order, where the mark was 75% and chance gives 50%. So these energies alone don't tell which oxides an acid etches. No other acid was tested. Split afterwards, 4 of 6 pairs of one valence were right, but only 3 of the other 14. The likely reason is that these energies lack the entropy of the gas that is used up, and so favour a metal that takes more ligands.", "A search with twice the effort and another seed led DFT to a form of one of the changed surfaces over 0.1 eV lower in 11 of 46 repeated cases (by up to 1.33 eV). Those repeats were made without any deeper search. On halides, slabs with 1.5 to 2.1 times the atoms changed 12 cases' energies by 0.076 eV on average (2.1% of their mean size), and by at most 0.22. VASP, on the same structures and where it found the same total moments, changed 26 cases' energies by 0.035 eV on average (1.3% of their mean size), and by at most 0.18. A finer k-mesh changed 24 cases' energies by 0.007 eV on average (0.2% of their mean size), and by at most 0.08.", "With two or more ligands on the atom, one search alone can miss a far lower form. ", "Molecules and crystals passed our check of the changes between like cases, against measured or tabulated enthalpies, which include the vibrations that these energies lack. r²SCAN+rVV10's mean errors, with their shares of the enthalpies' mean size, were 0.17 eV (5%) for 19 sublimations of halides, 0.10 eV (9%) for 13 gaseous dimers and adducts, 0.31 eV (33%) for 9 gas reactions that each exchange two to four F for Cl (half of it from InF₃ alone) and 0.33 eV (35%) for 4 reactions that form gaseous acetylacetonates. In the first two groups its values mostly lie above the enthalpies. On r²SCAN+rVV10's structures the four shares were 4, 8, 50 and 52% in HSE06-D3(BJ); 11, 10, 39 and 46% in rev-vdW-DF2; 43, 42, 41 and 53% in RPBE; 4, 5, 35 and 24% in ωB97M-V.", "Energies are electronic ones, extrapolated to no smearing, with no zero-point, thermal or entropy terms and no spin–orbit coupling. They hold for this slab and coverage, and the slab's size wasn't varied for this case.", "These are differences between minima. No barrier was calculated, nor any decomposition of the ligands, and each gas is the one written molecule, though some would condense or form larger ones."], "doubts": ["Some of these results are doubtful; see the notes after them."], "values": [{"quantity": "energy to take up the last ligand from its acid", "definition": "[the surface with 1 acnac on its Hf atom and 1 H on its O atoms] + Hacnac → [the surface with 2 acnac on its Hf atom and 2 H on its O atoms]", "eV": {"r²SCAN+rVV10": -1.92, "HSE06-D3(BJ)": -1.97, "rev-vdW-DF2": -1.56, "ωB97M-V": -2.08}}], "notes": ["In the search for the surface with 2 acnac on its Hf atom and 2 H on its O atoms, the learned potential met a form 0.18 eV below the given one, in which a ligand was no longer bonded to the reacting atom, and which DFT didn't calculate. That form was passed over, so the state may be metastable.", "With 2 acnac, 1 of the surface's own O has changed site. That state's energy includes this, on which the methods can differ much."], "states": {"about": "All of these are r²SCAN+rVV10's, unless a key names another method. An atom's number is its place in the cell, and a bonded neighbour is any atom within about 1.3 times the sum of the covalent radii. A slab's gap and edges are those of the whole thin slab at its k-points, surface states and underside included, so they aren't the material's own. The dipole is the whole cell's, and is positive where its positive end is on top. Numbers differ from state to state. Positions are those of the reacting atom, its ligands and their bonded neighbours, or of the atoms around a vacancy, with the vacuum along +z.", "each": [{"state": "the starting surface", "formula": "Hf₃₆O₇₂", "bonded_neighbours_Å": {"Hf99": "O106 1.97, O75 1.99, O96 2.11, O78 2.24, O102 2.26, O105 2.26"}, "bonds_that_tie_it_to_the_surface_Å": {"Hf99": [1.97, 1.99, 2.11, 2.24, 2.26, 2.26]}, "bader_charges_e": {"Hf99": 2.69}, "gap_eV": {"r²SCAN+rVV10": 4.56, "HSE06-D3(BJ)": 5.67}, "band_edges_from_the_vacuum_eV": {"r²SCAN+rVV10": {"highest_filled": -6.86, "lowest_empty": -2.3}, "HSE06-D3(BJ)": {"highest_filled": -7.54, "lowest_empty": -1.87}}, "dipole_e_Å": 0.0}, {"state": "the surface with 1 acnac on its Hf atom and 1 H on its O atoms", "formula": "Hf₃₆C₅H₉NO₇₃", "other_starts_relaxed_by_dft_lie_higher_by_eV": [0.05, 0.08, 0.17], "bonded_neighbours_Å": {"Hf99": "O75 2.10, O96 2.10, O109 2.13, O78 2.16, O106 2.17, O105 2.21, O102 2.23", "H124": "O106 0.96"}, "bonds_that_tie_it_to_the_surface_Å": {"Hf99": [2.1, 2.1, 2.16, 2.17, 2.21, 2.23]}, "ligands'_bonds_to_metal_atoms_Å": ["acnac: O109–Hf99 2.13, N115–Hf89 2.21"], "rise_from_its_starting_place_Å": 0.1, "bader_charges_e": {"Hf99": 2.77, "O109": -1.28, "N115": -1.36, "sum over the ligands": -0.66}, "gap_eV": {"r²SCAN+rVV10": 3.48, "HSE06-D3(BJ)": 4.3}, "dipole_e_Å": 0.55}, {"state": "the surface with 2 acnac on its Hf atom and 2 H on its O atoms", "formula": "Hf₃₆C₁₀H₁₈N₂O₇₄", "other_starts_relaxed_by_dft_lie_higher_by_eV": [0.29, 0.35, 0.37, 0.65, 0.65, 0.66], "bonded_neighbours_Å": {"Hf99": "O96 2.04, O75 2.10, O78 2.12, O111 2.13, O102 2.22, O105 2.22, O126 2.31", "H109": "O108 0.99", "H110": "O106 0.96"}, "bonds_that_tie_it_to_the_surface_Å": {"Hf99": [2.04, 2.1, 2.12, 2.22, 2.22]}, "ligands'_bonds_to_metal_atoms_Å": ["acnac: O111–Hf99 2.13, N117–Hf89 2.22", "acnac: O126–Hf82 2.21, O126–Hf99 2.31, N132–Hf88 2.29"], "rise_from_its_starting_place_Å": 0.07, "bader_charges_e": {"Hf99": 2.76, "O111": -1.28, "N117": -1.35, "O126": -1.31, "N132": -1.3, "sum over the ligands": -1.37}, "gap_eV": {"r²SCAN+rVV10": 3.25, "HSE06-D3(BJ)": 4.05}, "band_edges_from_the_vacuum_eV": {"r²SCAN+rVV10": {"highest_filled": -5.34, "lowest_empty": -2.09}, "HSE06-D3(BJ)": {"highest_filled": -5.77, "lowest_empty": -1.72}}, "dipole_e_Å": 0.96}, {"state": "Hacnac", "formula": "C₅H₉NO", "bonded_neighbours_Å": {"H1": "N8 1.02"}, "bader_charges_e": {"H1": 0.51, "O2": -1.21, "N8": -1.28}}]}, "notes_on_the_results": {"doubts": ["In the surface with 2 acnac on its Hf atom and 2 H on its O atoms the ligands come within 3.0 Å of their periodic images, so its energy is that of a crowded layer."]}, "run_times": ["r²SCAN+rVV10 relaxation in our DFT code, with the learned potential PET-MAD choosing the steps, 12 runs (108 to 140 atoms): 40 to 476 s each on 16 vCPUs (AMD EPYC, AMD EPYC 9755, Intel Xeon).", "r²SCAN+rVV10 single point in our DFT code, with a search for lower electronic states, 12 runs (108 to 140 atoms): 88 to 841 s each on 16 vCPUs (AMD EPYC, AMD EPYC 9755, Intel Xeon).", "search for low forms with the learned potential PET-MAD and D3(BJ), 5 runs (111 to 140 atoms): 981 to 5,750 s each on 16 vCPUs (AMD EPYC, Intel Xeon).", "search for low forms with the learned potential PET-MAD and D3(BJ), 2 runs (108 to 111 atoms): 1,807 to 2,414 s each on 32 vCPUs (AMD EPYC).", "rev-vdW-DF2 single point in our DFT code, with a search for lower electronic states, 3 runs (108 to 140 atoms): 42 to 146 s each on 16 vCPUs (AMD EPYC, AMD EPYC 9755, Intel Xeon).", "RPBE single point in our DFT code, with a search for lower electronic states, 3 runs (108 to 140 atoms): 43 to 119 s each on 16 vCPUs (AMD EPYC, AMD EPYC 9755, Intel Xeon).", "HSE06-D3(BJ) single point in our DFT code, with a search for lower electronic states (108 atoms): 19 s on one H200.", "ωB97M-V single point in our DFT code, with a search for lower electronic states (108 atoms): 45 s on one H200.", "HSE06-D3(BJ) single point in our DFT code, with a search for lower electronic states (124 atoms): 1,064 s on 16 vCPUs (Intel Xeon).", "ωB97M-V single point in our DFT code, with a search for lower electronic states (124 atoms): 1,932 s on 16 vCPUs (AMD EPYC).", "HSE06-D3(BJ) single point in our DFT code, with a search for lower electronic states (140 atoms): 25 s on one H100.", "ωB97M-V single point in our DFT code, with a search for lower electronic states (140 atoms): 51 s on one H100.", "search for a molecule's low forms with the learned potential OrbMol-v2 (16 atoms): 68 s on 8 vCPUs (Intel Xeon).", "r²SCAN+rVV10 relaxation of a molecule in our DFT code, with the learned potential OrbMol-v2 choosing the steps (16 atoms): 30 s on 16 vCPUs (AMD EPYC).", "r²SCAN+rVV10 single point of a molecule in our DFT code, with a search for lower electronic states (16 atoms): 53 s on 8 vCPUs (AMD EPYC).", "rev-vdW-DF2 single point of a molecule in our DFT code, with a search for lower electronic states (16 atoms): 33 s on 8 vCPUs (AMD EPYC).", "RPBE single point of a molecule in our DFT code, with a search for lower electronic states (16 atoms): 18 s on 8 vCPUs (AMD EPYC).", "HSE06-D3(BJ) single point of a molecule in our DFT code, with a search for lower electronic states (16 atoms): 19 s on one H200.", "ωB97M-V single point of a molecule in our DFT code, with a search for lower electronic states (16 atoms): 20 s on one H200."]}